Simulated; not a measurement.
{"formula": "LiEuPSe4", "space_group": "Ama2", "property": "the gap and the moments in a hybrid functional", "method": {"name": "a hybrid functional, starting from the crystal as relaxed in r²SCAN+rVV10", "program": "our DFT code", "settings": {"hybrid": "PBE0"}, "run_in": "PBE0", "as_run": ["Our DFT code calculated the crystal as relaxed in r²SCAN+rVV10, with no atom moved and in its magnetic order, in PBE0, which has 25% exact exchange at every range, with the rest of exchange and correlation from PBE."], "in_general": "Bands and any moments are made self-consistent in the hybrid from the ground state's magnetic order, with atoms held and without spin–orbit coupling. The less a crystal screens, the more exact exchange it needs. In our tests against 125 nonmagnetic solids' measured gaps, HSE06 was mostly nearer where PBE0 gave under 5 eV, which averaged 0.5 too wide. PBE0 was nearer above. Beyond 6.5 eV both fell short. Our DFT code gives the levels and the moments, and our own scripts find the band edges among them.", "caveats": ["With divalent europium a hybrid's gap can depend on the code. In HSE06, on the same structures of 18 such crystals, VASP's gap was 6 to about 75% narrower than that of our DFT code, with a median of 13%. The difference was mostly about 0.2 eV, so it matters most in narrow gaps. Our DFT code is probably nearer to HSE06's own result, since its all-electron and PAW gaps agreed within 3% in three such crystals, though no independent code has confirmed that."]}, "notes": ["Our DFT code calculated the crystal as relaxed in r²SCAN+rVV10, with no atom moved and in its magnetic order, in PBE0, which has 25% exact exchange at every range, with the rest of exchange and correlation from PBE."], "values": {"band_gap_by_PBE0_in_eV": 2.1}, "structure": {"cell": {"a": 9.756, "b": 9.84, "c": 7.331}, "sites": [["Li", "4a", 0, 0, 0], ["Eu", "4a", 0, 0, 0.4737], ["P", "4b", 0.25, 0.2097, 0.9842], ["Se", "4b", 0.25, 0.0231, 0.1605], ["Se", "4b", 0.25, 0.3909, 0.1619], ["Se", "8c", 0.0594, 0.209, 0.8175]], "relaxed_in": "r²SCAN+rVV10", "starting_structure": "a calculated one from the Materials Project"}, "notes_on_the_results": {"notes": ["Band gap (PBE0): 2.10 eV, direct. That is in the zone of the magnetic cell, which is twice as large as the crystal's primitive cell and folds its bands. r²SCAN+rVV10's own gap is 0.12 eV, and direct. With divalent europium this gap depends on the code: VASP's is usually narrower than our DFT code's.", "Moments in PBE0: Eu 6.91 (6.83 before) μB, with a net moment of 0.00 μB per formula unit."]}, "run_times": {"this_calculation": ["Our DFT code, PBE0 single point (28 atoms, 12 k-points, spin-polarised): 1.9 min on 32 vCPUs (Intel Xeon).", "Our DFT code, PBE0 single point with band energies, 2 runs (28 atoms, 12 k-points, spin-polarised): 3.0 min (bands at 5 k-points) and 3.2 min (bands at 7 k-points) on 32 vCPUs (Intel Xeon).", "Together these used 4.3 vCPU-hours."]}}